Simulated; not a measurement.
{"formula": "Ca", "space_group": "Fm-3m", "property": "sound speeds, the Debye temperature, and rough estimates of the thermal conductivity", "method": {"name": "Christoffel's equation for sound, starting from the crystal as relaxed in LAK", "program": "VASP 6.6.1", "run_in": "LAK", "by_quantity": ["Debye temperature, longitudinal speed of sound, transverse speed of sound: LAK, from the elastic constants"], "in_general": "The elastic constants, from strained cells in the ground state's own method, give the speeds and the Debye temperature. Cahill's model gives the conductivity of a glass, and Slack's formula a rough one for the crystal, with no scattering calculated and the anharmonicity guessed from Poisson's ratio. In our test on 51 measured crystals, with r²SCAN's elastic constants, Slack's was typically off by a factor of 2.6, either way. The ground state's own program gives the stresses. Our own scripts fit the elastic constants to them, and apply the published formulas."}, "values": {"longitudinal_sound_speed_of_a_polycrystal_in_km/s": 4.58, "shear_sound_speed_of_a_polycrystal_in_km/s": 2.55, "Debye_mean_of_the_sound_speeds_in_km/s": 2.69, "highest_sound_speed_in_any_direction_in_km/s": 5.36, "lowest_sound_speed_in_any_direction_in_km/s": 1.55, "acoustic_impedance_of_a_polycrystal_in_MRayl": 7.1, "Debye_temperature_from_the_elastic_constants_in_K": 229, "least_lattice_thermal_conductivity_at_300_K_by_Cahill's_model_in_W/(m_K)": 0.42, "lattice_thermal_conductivity_at_300_K_by_Slack's_formula_in_W/(m_K)": null}, "structure": {"cell": {"a": 5.564}, "sites": [["Ca", "4a", 0, 0, 0]], "relaxed_in": "LAK", "starting_structure": "a measured one from the Crystallography Open Database"}, "notes_on_the_results": {"notes": ["Sound, from the elastic constants by VASP's LAK: in a polycrystal 4.58 km/s lengthwise and 2.55 in shear, from a bulk modulus of 19.0 GPa, a shear modulus of 10.0 GPa and a density of 1.55 g/cm³. Its acoustic impedance is 7.1 MRayl.", "The three waves' speeds in km/s are 3.93, 3.51 and 3.51 along a. Over all directions they range from 1.55 to 5.36.", "Debye temperature: 229 K, from a mean speed of 2.69 km/s, which is over the single crystal's directions and weights the slowest waves most.", "Cahill's model gives 0.42 W/(m K) at 300 K for the conductivity that its lattice would have as a glass, which is roughly the least that it could have.", "In LAK it is a metal, whose electrons carry and scatter heat, so Slack's estimate is left out."]}, "run_times": {"this_calculation": ["The learned potential PET-OMat, finite-difference Hessian to precondition DFT's relaxation, 2 runs (1 atom): 1 s each on 4 vCPUs (AMD EPYC).", "VASP, LAK relaxation in a fixed cell for the elastic constants, 2 runs (1 atom, 21×21×21 k-mesh, 1 step): 2.1 to 2.2 min each on 16 vCPUs (Intel Xeon).", "Together these used 69 vCPU-minutes."]}}